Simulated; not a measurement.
{"formula": "MgZnSe2", "space_group": "P3m1", "property": "point defect", "of": {"defect": "Li on Zn's site"}, "method": {"name": "r²SCAN+rVV10 supercell at one k-point, searched from several starting structures in PBEsol, corrected for its size, and set against HSE06's band edges", "program": "VASP 6.6.1, with our DFT code for the band edges and the permittivity, and pydefect 0.10.1 for the correction", "known_error": "Twenty-four acceptors' levels were 0.26 eV from measured ones on average, and mostly too deep; formation energies were 0.5 eV off for Schottky and Frenkel pairs, nearly all in halides, and a like calculation of neutral oxygen vacancies was 0.8 eV off."}, "notes": ["Charges from +1 to −1 were calculated, in a supercell of 48 atoms whose images lie 10.6 Å apart. There, at one mean-value k-point, away from Γ, VASP relaxed eight defect structures with PBEsol, and then, with r²SCAN+rVV10, the best at each charge that the defect held. A relaxation stops, often at its first step in the second functional, once it is predicted to gain under 4 meV more in the first or 8 meV in the second, and that gain is counted. One that runs out of steps may have up to 50 meV left. The size correction (after Kumagai and Oba) uses a static permittivity of 8.0 to 8.1 by axis.", "Only the nearest neighbours are listed, so longer bonds may be left out.", "The remaining notes are on the crystal's structure and ground state.", "The gap in r²SCAN+rVV10 is typically 20 to 30% too narrow, by our tests."], "caution": "Some of these results are doubtful; see the notes after them.", "structure": {"cell": {"a": 4.086, "c": 6.706}, "sites": [["Mg", "1a", 0, 0, 0], ["Zn", "1b", "1/3", "2/3", 0.4989], ["Se", "1a", 0, 0, 0.6157], ["Se", "1b", "1/3", "2/3", 0.1341]], "relaxed_in": "r²SCAN+rVV10", "starting_structure": "a calculated one from the Open Quantum Materials Database"}, "values": {"stable_charges": null, "transition_levels": null, "formation_energy_with_fermi_level_at_valence_band_top_eV": null, "formation_energy_with_fermi_level_in_mid_gap_eV": null}, "ground_state": {"method": "r²SCAN+rVV10", "program": "our DFT code", "energy_above_hull_meV_per_atom": 33, "magnetic_order": "none"}, "notes_on_the_results": {"notes": ["The band edges are HSE06's, by our DFT code, 2.8 eV apart. Aligned by the mean electrostatic potential, HSE06's valence-band top lies 0.33 eV below r²SCAN+rVV10's, and its conduction-band bottom 0.21 eV above r²SCAN+rVV10's, whose gap is 2.23 eV with the supercell's settings. Unless it is said below, a deep level stays put while those edges move, so its depth changes by that edge's shift.", "The defect's levels aren't settled, since at a charge of +1 the whole cell rearranged. Started from the same rearrangement, the perfect supercell gains nothing that matters in PBEsol, so the rearrangement is the defect's own, and reaches too far for this cell.", "The study goes on without counting those runs of the defect, so none of the numbers below is settled. That leaves no calculated state at a charge of +1, though one there may be stable. It may lie far lower, so any formation energy below may be far too high, and any charge beyond those that were calculated is a guess. As the Fermi level rises through the gap, the defect's charge goes from 0 to −1. (0/−1) lies 0.50 eV above the valence-band top and 2.27 eV below the conduction-band bottom: its hole traps itself on a single Se (one with 1 Li and 3 Mg neighbours). That comes from the closed shell's own orbital, counted from the band edge, which avoids the self-interaction that spreads such a carrier. This level moves with that edge, so HSE06's shift is no part of its depth.", "At a charge of −1, it has 4 Se at 2.49 to 2.56 Å, where Zn had 4 Se at 2.45 to 2.49 Å. At a charge of 0 the defect has the trapped hole. 63% of its orbital is on one Se. The Se's 3 bonds to Mg, of 2.48 Å, lengthen by 0.08 Å, and its bond to Li, of 2.49 Å, lengthens by 0.48 Å. The Se moves 0.33 Å relative to those neighbours.", "Formation energy, not settled: 0.11 eV with the Fermi level in mid-gap (0.99 eV at the valence-band top and −1.28 eV at the conduction-band bottom), under the conditions of growth that favour the defect most, with chemical potentials, counted from the elements at 0 K, of −2.10 eV for Li and −1.59 eV for Zn, in equilibrium with solid MgSe from the Materials Project, solid ZnSe from the Materials Project, solid Li₂Se from the Materials Project and solid MgSe₂ from the Materials Project. Where the energy is below zero, the defect would form until it had moved the Fermi level. These energies put the crystal 33 meV per atom above its competing phases of other formulas, so it is taken as level with them, which narrows the chemical potentials' range or fixes them.", "At a charge of 0 the defect can capture an electron from the conduction-band bottom, which frees 2.27 eV. Its luminescence isn't settled, since its levels aren't, so these numbers are only for information. The atoms then move, by 3.4 amu^½ Å in mass-weighted distance, and give 0.55 eV to phonons, so the emission peaks at 1.73 eV. Of that relaxation, 0.10 eV is the correction for the cell's size, mostly for the ions' polarisation beyond it. The motion and its forces are only those within the cell. By the forces that set off that motion, the phonons' mean energy is 30 meV, and so the Huang–Rhys factor is 18. That makes the band 0.30 eV wide at half its height in the cold, and 0.42 eV at 300 K. The two states' parabolas cross 1.4 eV up, which is the classical barrier to capture without light. Any error in HSE06's gap passes into these energies.", "At a charge of +1 at least one starting structure didn't settle, or rearranged the whole cell, and is left out.", "These further numbers aren't settled. A state at a charge of +1 isn't counted, since the whole cell rearranged. If it is counted, then by r²SCAN+rVV10's own states, at +1 and −1, without the trapped one, (+1/−1) lies 0.01 eV above the valence-band top.", "The remaining notes are on the crystal's structure and ground state.", "Another structure of this formula, one from Alexandria in space group Pna2_1, lies 9 meV per atom below the crystal."]}, "run_times": {"this_property": ["Our DFT code, r²SCAN single point, 2 runs (4 atoms): 5 s (450 k-points) and 6 s (144 k-points) on 4 vCPUs (AMD EPYC).", "Our DFT code, r²SCAN single point with band energies, 2 runs (4 atoms, 144 k-points): 4 s (bands at 4 k-points) and 6 s (bands at 82 k-points) on 4 vCPUs (AMD EPYC).", "Our DFT code, HSE06 single point (4 atoms, 144 k-points): 14 s on 16 vCPUs (AMD EPYC).", "Our DFT code, r²SCAN single point with band energies (4 atoms, 240 k-points, bands at 4 k-points): 7 s on 4 vCPUs (AMD EPYC).", "Our DFT code, r²SCAN DFPT Γ-point phonons, permittivity and Born charges with their ground state (4 atoms, 196 k-points, further k-points of its own for the field's response): 58 s on 4 vCPUs (AMD EPYC).", "pydefect, finite-size charge corrections, 15 runs: 2 to 4 s each on 4 vCPUs (AMD EPYC), summing to 37 s.", "Its runs, timed or not, include those on the perfect crystal, and any on an element, but not those behind its hull of competing phases."]}}